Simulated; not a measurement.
{"formula": "PbSnBrCl3", "space_group": "Cmcm", "property": "refractive index and optical absorption", "method": {"name": "r²SCAN+rVV10 by independent particles, moved to HSE06's gap, without excitons, local fields, phonons or spin–orbit coupling", "program": "dft", "known_error": "In our tests on 54 crystals with direct gaps over 1.2 eV, it missed the refractive index measured below the gap by 3% on average, while Abbe numbers were about a quarter too high, and absorption near the edge was often only half the measured."}, "notes": ["Local fields would lower the index and the absorption most for light polarised perpendicular to its layers. In our tests on four layered semiconductors, that index less the one within the layers was 0.2 to 0.6 too high, so a large birefringence may be half the real one, and a small one many times too small or of the wrong sign. If p, d or f levels of Pb form a band edge, spin–orbit coupling mixes them, which can shrink the spread between polarisations.", "The onsets share the error of HSE06's gap. In our tests on 150 semiconductors to which it gave 1 to 4 eV, HSE06 missed the measured gap by 0.3 eV on average, and was up to about 1 eV too narrow in ionic ones.", "In our tests on five halides of Tl or Pb, HSE06's gap with the coupling was 0.4 to 1.0 eV narrower than the measured one.", "Coordinates of k are in the reciprocal axes of the conventional cell.", "The remaining notes are on the crystal's structure and ground state.", "Without spin–orbit coupling, the gap in r²SCAN+rVV10 of a halide of Tl or Pb is typically about 10% too narrow."], "structure": {"cell": {"a": 4.231, "b": 17.057, "c": 11.527}, "sites": [["Pb", "4c", 0, 0.3535, 0.25], ["Sn", "4a", 0, 0, 0], ["Br", "4c", 0, 0.7404, 0.25], ["Cl", "4c", 0, 0.9897, 0.25], ["Cl", "8f", 0, 0.3888, 0.0032]], "relaxed_in": "r²SCAN+rVV10", "starting_structure": "a calculated one from the Alexandria database"}, "values": {"refractive_index_at_long_wavelengths": 2.07, "electronic_permittivity": 4.27, "refractive_index_at_589_nm": 2.19, "refractive_index_at_589_nm_by_polarisation": {"along a": 2.16, "along b": 2.09, "along c": 2.3}, "birefringence_at_long_wavelengths": 0.109, "birefringence_at_589_nm": 0.21, "abbe_number": 9.8, "onset_of_direct_absorption_at_1_per_μm_eV": 3.05, "onset_above_band_gap_eV": 0.02, "onset_of_direct_absorption_at_10_per_μm_eV": 3.06, "direct_absorption_at_589_nm_per_μm": 0, "efficiency_of_an_ideal_solar_cell_0.5_μm_thick_by_direct_absorption_percent": 4.0}, "ground_state": {"method": "r²SCAN+rVV10", "program": "dft", "energy_above_hull_meV_per_atom": 132, "magnetic_order": "none"}, "notes_on_the_results": {"notes": ["Every transition is moved up by 0.52 eV, which makes the least direct gap 3.05 eV, as in HSE06. The band gap in HSE06 is 3.03 eV, and without phonons nothing is absorbed between the two.", "The transition across r²SCAN+rVV10's least direct gap, at the zone-boundary point k = (0.5, 0.5, 0), is allowed: its Kane energy 2|p|²/m is 3.05 eV, as a mean over polarisations (0.00 along a, 0.00 along b and 9.1 along c).", "Some polarisation reaches 1 per μm at 3.05 eV, and at 4.11 eV all of them do, a spread of 1.06 eV. By axis, it is first reached at 4.11 eV along a, 3.44 eV along b and 3.05 eV along c.", "Up to 10 eV, the mean ε₂, smoothed by 0.1 eV, has peaks of 2.1 at 3.5 eV and 8.4 at 5.9 eV.", "Sunlight (AM1.5G) offers 1.7 mA/cm² above the band gap of 3.03 eV, of which a film 500 nm thick on a mirror, with no reflection at its front, absorbs 1.6. With only the radiative loss of a perfect absorber with that gap, a film's efficiency would be 4.0%."]}, "run_times": {"this_property": ["HSE06 single point with band energies (12 atoms, 24 k-points, bands at 3 k-points): 17 s on 16 vCPUs (Intel Xeon).", "r²SCAN+rVV10 single point with independent-particle optics (12 atoms, 40 k-points, 20-point k-mesh for the optics, 128 bands, k·p interpolation between the k-points): 2.6 min on 4 vCPUs (Intel Xeon).", "r²SCAN+rVV10 single point with independent-particle optics (12 atoms, 40 k-points, 1 k-point for the optics, 29 empty bands): 43 s on 4 vCPUs (Intel Xeon).", "Together these used 18 vCPU-minutes."]}}